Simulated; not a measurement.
{"formula": "CsRb2LaF6", "space_group": "C2/m", "property": "Bader charges", "method": {"name": "r²SCAN, with Bader's analysis of the density", "program": "our DFT code", "known_error": "In our tests on over 100 crystals, our DFT code's and VASP's mean charges of an element differed by 0.01 e in the median, and by about 0.3 e at most, in perchlorates, where our DFT code's match a calculation with all the electrons."}, "notes": ["A Bader charge is not an oxidation state: in a salt it's usually smaller, and in an alloy it also counts how the atoms share the space.", "Our own script averages the atoms' charges, and gives any maximum of the density on a bond between two like atoms of a non-metal or metalloid to those atoms.", "The remaining notes are on the crystal's structure and ground state.", "The gap of a halide in r²SCAN is typically 25 to 35% too narrow, by our tests."], "values": {"mean_charges_e": {"Cs": 0.92, "Rb": 0.91, "La": 2.31, "F": -0.84}, "mean_basin_volumes_Å3": {"Cs": 37.5, "Rb": 28.8, "La": 19.4, "F": 19.8}}, "structure": {"cell": {"a": 11.945, "b": 6.987, "c": 6.997, "beta": 123.86}, "sites": [["Cs", "2a", 0, 0, 0], ["Rb", "4i", 0.2476, 0, 0.7128], ["La", "2d", 0, 0.5, 0.5], ["F", "4i", 0.2928, 0, 0.1455], ["F", "8j", 0.0853, 0.2705, 0.3717]], "relaxed_in": "r²SCAN", "starting_structure": "a calculated one from the Alexandria database"}, "ground_state": {"method": "r²SCAN", "program": "our DFT code", "energy_above_hull_meV_per_atom": 61, "magnetic_order": "none"}, "notes_on_the_results": {"notes": ["The basins leave out 4% of the cell, where the density is under 0.001 electrons per bohr³."]}, "run_times": {"this_property": ["Our DFT code, r²SCAN single point with Bader charges (10 atoms, 180 k-points): 44 s on 4 vCPUs (Intel Xeon)."]}}